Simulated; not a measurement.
{"formula": "LuBiTe3", "space_group": "R3m", "property": "effective masses", "method": {"name": "r²SCAN+rVV10 without spin–orbit coupling or phonons, as the bare bands' conductivity masses, averaged over each edge's carriers at 300 K", "program": "The DFT code and BoltzTraP2 26.3.1", "known_error": "In our tests on two lead chalcogenides, of whose gaps spin–orbit coupling takes much, masses without it were about four times the measured ones or more."}, "notes": ["A carrier's mass is the harmonic mean over directions.", "The distance to the next band is the least at one k-point, among the states within 0.1 eV of the edge.", "Coordinates of k are in the reciprocal axes of the conventional cell.", "The remaining notes are on the crystal's structure and ground state.", "The ground state's two gaps alone don't show whether spin–orbit coupling has inverted the bands.", "Without spin–orbit coupling, the gap in r²SCAN+rVV10 of a compound of Pb, Bi or Po can be far wider than the real one, as it is in PbTe and Bi₂Te₃.", "With spin–orbit coupling a gap in r²SCAN+rVV10 is usually too narrow, unless the bands are inverted, so it needn't be nearer the real one than the gap without."], "caution": "Some of these results are doubtful; see the notes after them.", "structure": {"cell": {"a": 4.317, "c": 31.247}, "sites": [["Lu", "3a", 0, 0, 0], ["Bi", "3a", 0, 0, 0.2031], ["Te", "3a", 0, 0, 0.3837], ["Te", "3a", 0, 0, 0.607], ["Te", "3a", 0, 0, 0.8152]], "relaxed_in": "r²SCAN+rVV10", "starting_structure": "a calculated one from the Materials Project"}, "values": {"electron_mass_mₑ": 0.68, "electron_masses_by_direction_mₑ": {"in the ab plane": 0.59, "along c": 0.94}, "electron_density_of_states_mass_mₑ": 2.1, "effective_density_of_conduction_states_at_300_K_per_cm3": 7.6e+19, "conduction_bottom_at": "near k = (0.04, 0.01, 1.39)", "distance_to_the_next_conduction_band_eV": 0.12, "hole_mass_mₑ": 0.56, "hole_masses_by_direction_mₑ": {"in the ab plane": 0.63, "along c": 0.47}, "hole_density_of_states_mass_mₑ": 0.76, "effective_density_of_valence_states_at_300_K_per_cm3": 1.7e+19, "valence_top_at": "zone-boundary point k = (0, 0, 1.5)", "distance_to_the_next_valence_band_eV": 0.18}, "ground_state": {"method": "r²SCAN+rVV10", "program": "dft", "energy_above_hull_meV_per_atom": 23, "magnetic_order": "none"}, "notes_on_the_results": {"notes": ["Spin–orbit coupling, which is left out, takes much of HSE06's gap, so the real masses may be far from these, and even several times lighter.", "Spin–orbit coupling may invert these bands, which would make these masses false."]}, "run_times": {"this_property": ["r²SCAN+rVV10 single point with band energies, 2 runs (5 atoms, 64 k-points): 10 s (bands at 1 k-point) and 22 s (bands at 48 k-points) on 4 vCPUs (Intel Xeon).", "r²SCAN+rVV10 single point with band energies, 5 runs (5 atoms, 64 k-points): from 12 s (bands at 242 k-points) to 30 s (bands at 320 k-points) on 16 vCPUs (Intel Xeon), summing to 1.8 min.", "BoltzTraP2, band interpolation and Boltzmann transport (5 atoms, 6 bands, 721 irreducible k-points): 24 s on 4 vCPUs (AMD EPYC).", "Together these used 33 vCPU-minutes."]}}